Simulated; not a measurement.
{"material": "ScRh₃ on ZnSe(110)", "family": "metallic compounds on III–V and II–VI semiconductors", "design": {"semiconductor": "ZnSe", "face": "(110)", "contact": "ScRh3"}, "name": "ScRh₃ on ZnSe(110)", "semiconductor": "ZnSe", "semiconductor_face": "(110)", "contact": "ScRh3", "contact_structure": "relaxed from COD 2310176", "contact_space_group": "Pm-3m", "spin": "none, so any magnetic order is left out", "terminating_element": null, "segregated_element": null, "method": "Periodic cells of alternating semiconductor and contact, each with two interfaces and its own orientation of the contact, which takes the strain. The learned potential PET-MAD chose each cell's endings and arrangement. Our DFT code then relaxed all but the semiconductor's middle in r²SCAN (PAW, 480 eV). A barrier joins r²SCAN's Fermi level to the bulk's HSE06 band edges through the electrostatic potential in that middle, with spin–orbit coupling in the valence edge. It and the interface energy are means of the cell's two interfaces. The interface energy is against the bulk semiconductor and the strained contact, whose strain energy is the learned potential's, at the chemical potentials given, which are in the middle of any range that is left free, and against the pure element for any added atoms. That with no reservoir has each cell at the potentials that favour it least, of those that the two crystals allow. A relaxation has settled once its forces are under 0.12 eV/Å and the next step promises under 0.03 eV, or once they are under 0.35 eV/Å and two steps have gained under 0.03 eV.", "check_against_measurements": {"summary": "This method failed its comparison with measurements on such contacts. Against 47 published barriers of cleanly laid contacts on III–V crystals, nearly all pure metals and two on an antimony-covered face, it was 0.30 eV off (root mean square), and 0.19 eV too low on average. The difference between two contacts on one crystal was 0.22 eV off, which is worse than the 0.17 eV of predicting none, though the difference between two semiconductors under one metal did beat that. These compounds, the ordered alloys and interface energies are unchecked. So these values are this method's, and aren't known to be a real contact's.", "properties": {}}, "notes": ["every interface is clean and at 0 K; the search lets the outer 3 to 4 Å of each crystal mix, which for a reactive metal can take up most or all of the contact, as that may be only 11 Å thick", "the search is short and can miss the lowest arrangement, and the barriers have no image lowering or band bending", "the k-mesh is shifted to leave out the zone's centre, so states at a band's very edge aren't sampled; a negative barrier means that the Fermi level lies in the band, and its size is rough", "VASP supplied the band edges' small steps from the k-mesh to the true extrema, and the spin–orbit shift", "the comparison with measurements above has no II–VI crystal; in a separate one, electron barriers on ZnS, ZnTe and CdTe were nearly 0.4 eV too low"], "caution": "Some of these results are doubtful; see the notes after them.", "electron_barrier_eV": 0.69, "hole_barrier_eV": 1.6, "hse06_band_gap_eV": 2.29, "interface_energy_J_per_m2": -0.08, "interface_energy_with_no_reservoir_J_per_m2": 1.05, "values_are": "means over the cells", "cells_without_a_result": 0, "barrier_standard_error_eV": 0.17, "barrier_standard_error_is": "from these cells' scatter", "chemical_potentials_against_the_elements_eV": {"Zn": -0.85, "Se": -0.85, "Sc": -1.31, "Rh": -0.44}, "cells": [{"contact_face": "(110)", "contact_strains_percent": [2.9, 2.9], "area_angstrom2": 45.4, "formula": "Rh30Sc13Se30Zn26", "electron_barrier_eV": 0.53, "hole_barrier_eV": 1.76, "interface_energy_J_per_m2": -0.25, "k_mesh": [4, 4, 1], "largest_force_eV_per_angstrom": 0.102, "relaxation_settled": true, "thickest_mixed_layer_angstrom": 2.7, "contact_atoms": 43, "contact_atoms_over_3.6_angstrom_from_the_semiconductors": 27, "structure_from_the_learned_potential": {"lattice_angstrom": [[4.007, 5.667, 0.0], [-4.007, 5.667, 0.0], [-0.268, -2.289, 43.207]], "species": ["Sc", "Rh", "Sc", "Rh", "Rh", "Rh", "Rh", "Rh", "Rh", "Sc", "Sc", "Se", "Se", "Se", "Se", "Zn", "Zn", "Se", "Se", "Zn", "Zn", "Zn", "Zn", "Se", "Se", "Se", "Se", "Zn", "Zn", "Se", "Se", "Zn", "Zn", "Se", "Se", "Zn", "Zn", "Se", "Se", "Zn", "Zn", "Se", "Se", "Zn", "Zn", "Se", "Se", "Zn", "Zn", "Se", "Se", "Zn", "Zn", "Se", "Se", "Zn", "Zn", "Zn", "Zn", "Se", "Se", "Zn", "Se", "Se", "Sc", "Se", "Se", "Sc", "Sc", "Rh", "Zn", "Rh", "Rh", "Rh", "Rh", "Rh", "Rh", "Sc", "Sc", "Rh", "Rh", "Rh", "Rh", "Sc", "Sc", "Rh", "Rh", "Rh", "Rh", "Rh", "Rh", "Sc", "Sc", "Rh", "Rh", "Rh", "Rh", "Rh", "Rh"], "cartesian_positions_angstrom": [[0.0, 7.406, -17.465], [0.001, 4.543, -17.444], [0.0, 1.737, -17.416], [-0.0, 10.254, -17.446], [-1.99, 5.924, -16.093], [1.99, 5.925, -16.092], [-2.003, 3.211, -16.07], [2.002, 3.212, -16.068], [0.002, 7.407, -14.831], [0.001, 10.309, -14.804], [-0.0, 4.568, -14.8], [2.346, 7.382, -14.167], [-2.343, 7.38, -14.168], [0.0, 9.954, -12.071], [-0.0, 4.327, -12.052], [-2.011, 8.573, -11.897], [2.013, 8.572, -11.898], [-2.008, 7.076, -10.012], [2.009, 7.075, -10.012], [0.001, 11.334, -10.021], [0.001, 5.688, -10.002], [-2.003, 8.504, -7.998], [2.006, 8.504, -7.998], [0.0, 9.916, -8.028], [0.0, 4.251, -8.026], [-2.004, 7.084, -6.011], [2.004, 7.084, -6.011], [0.0, 0.0, -6.011], [0.0, 5.667, -6.011], [0.0, 9.918, -4.007], [0.0, 4.25, -4.007], [-2.004, 8.501, -4.007], [-2.004, 2.834, -4.007], [-2.004, 7.084, -2.004], [2.004, 7.084, -2.004], [0.0, 0.0, -2.004], [0.0, 5.667, -2.004], [0.0, 9.918, 0.0], [0.0, 4.25, 0.0], [-2.004, 8.501, 0.0], [-2.004, 2.834, 0.0], [-2.004, 7.084, 2.004], [2.004, 7.084, 2.004], [0.0, 0.0, 2.004], [0.0, 5.667, 2.004], [0.0, 9.918, 4.007], [0.0, 4.25, 4.007], [2.004, 2.834, 4.007], [-2.004, 2.834, 4.007], [-2.004, 7.084, 6.011], [2.004, 7.084, 6.011], [0.0, 0.0, 6.011], [0.0, 5.667, 6.011], [0.005, 9.923, 8.019], [-0.007, 4.24, 8.04], [1.997, 8.501, 7.986], [-1.996, 8.508, 7.999], [0.01, 11.378, 9.972], [-0.018, 5.629, 10.046], [1.975, 7.049, 9.973], [-1.982, 7.12, 10.057], [1.962, 8.492, 11.912], [0.076, 10.03, 12.032], [-0.091, 4.24, 12.137], [-1.938, 8.535, 12.338], [1.8, 6.855, 13.777], [-2.186, 6.559, 13.864], [-0.286, 10.591, 14.864], [-0.12, 5.155, 14.892], [-0.278, 7.961, 14.945], [-0.248, 2.316, 15.113], [1.707, 3.668, 16.214], [-2.249, 3.669, 16.27], [1.8, 6.54, 16.29], [-2.317, 6.492, 16.315], [-0.268, 10.762, 17.584], [-0.259, 5.109, 17.604], [-0.273, 7.937, 17.626], [-0.254, 2.278, 17.796], [1.734, 6.518, 18.983], [-2.26, 6.53, 18.995], [-2.274, 3.707, 18.965], [1.745, 3.713, 18.97], [-0.265, 5.117, 20.333], [-0.264, 10.786, 20.332], [-0.263, 7.944, 20.338], [-0.265, 2.277, 20.401], [1.744, 3.7, 21.689], [-2.275, 3.702, 21.684], [1.738, 6.528, 21.709], [-2.269, 6.528, 21.715], [-0.267, 2.284, 23.071], [-0.265, 7.95, 23.05], [-0.265, 5.11, 23.042], [-0.266, 10.781, 23.066], [-2.275, 6.517, 24.42], [1.74, 6.518, 24.418], [1.746, 3.701, 24.406], [-2.281, 3.701, 24.408]]}, "structure_relaxed_in_r2scan": {"lattice_angstrom": [[4.007, 5.667, 0.0], [-4.007, 5.667, 0.0], [-0.263, -2.296, 43.174]], "species": ["Sc", "Rh", "Sc", "Rh", "Rh", "Rh", "Rh", "Rh", "Rh", "Sc", "Sc", "Se", "Se", "Se", "Se", "Zn", "Zn", "Se", "Se", "Zn", "Zn", "Zn", "Zn", "Se", "Se", "Se", "Se", "Zn", "Zn", "Se", "Se", "Zn", "Zn", "Se", "Se", "Zn", "Zn", "Se", "Se", "Zn", "Zn", "Se", "Se", "Zn", "Zn", "Se", "Se", "Zn", "Zn", "Se", "Se", "Zn", "Zn", "Se", "Se", "Zn", "Zn", "Zn", "Zn", "Se", "Se", "Zn", "Se", "Se", "Sc", "Se", "Se", "Sc", "Sc", "Rh", "Zn", "Rh", "Rh", "Rh", "Rh", "Rh", "Rh", "Sc", "Sc", "Rh", "Rh", "Rh", "Rh", "Sc", "Sc", "Rh", "Rh", "Rh", "Rh", "Rh", "Rh", "Sc", "Sc", "Rh", "Rh", "Rh", "Rh", "Rh", "Rh"], "cartesian_positions_angstrom": [[0.002, 7.427, -17.487], [0.0, 4.563, -17.414], [0.002, 1.755, -17.415], [0.002, 10.252, -17.418], [-1.961, 5.952, -16.09], [1.962, 5.951, -16.089], [-2.035, 3.203, -16.048], [2.038, 3.205, -16.048], [0.001, 7.419, -14.826], [0.002, 10.375, -14.821], [-0.0, 4.561, -14.805], [2.339, 7.378, -14.142], [-2.337, 7.381, -14.143], [0.0, 9.935, -12.061], [-0.0, 4.304, -12.031], [-2.009, 8.546, -11.919], [2.009, 8.545, -11.92], [-2.008, 7.068, -9.992], [2.009, 7.068, -9.992], [0.0, 11.322, -10.048], [0.0, 5.679, -10.023], [-2.004, 8.506, -8.01], [2.005, 8.506, -8.01], [0.0, 9.922, -8.019], [0.0, 4.256, -8.014], [-2.004, 7.084, -6.011], [2.004, 7.084, -6.011], [0.0, 0.0, -6.011], [0.0, 5.667, -6.011], [0.0, 9.918, -4.007], [0.0, 4.25, -4.007], [-2.004, 8.501, -4.007], [-2.004, 2.834, -4.007], [-2.004, 7.084, -2.004], [2.004, 7.084, -2.004], [0.0, 0.0, -2.004], [0.0, 5.667, -2.004], [0.0, 9.918, 0.0], [0.0, 4.25, 0.0], [-2.004, 8.501, 0.0], [-2.004, 2.834, 0.0], [-2.004, 7.084, 2.004], [2.004, 7.084, 2.004], [0.0, 0.0, 2.004], [0.0, 5.667, 2.004], [0.0, 9.918, 4.007], [0.0, 4.25, 4.007], [2.004, 2.834, 4.007], [-2.004, 2.834, 4.007], [-2.004, 7.084, 6.011], [2.004, 7.084, 6.011], [0.0, 0.0, 6.011], [0.0, 5.667, 6.011], [0.001, 9.924, 8.004], [-0.012, 4.243, 8.02], [1.992, 8.498, 8.005], [-2.001, 8.502, 8.03], [0.007, 11.359, 9.997], [-0.038, 5.627, 10.056], [1.973, 7.037, 9.96], [-2.001, 7.123, 10.071], [1.953, 8.464, 11.935], [0.059, 9.977, 12.007], [-0.123, 4.242, 12.101], [-1.982, 8.532, 12.388], [1.806, 6.809, 13.767], [-2.211, 6.512, 13.861], [-0.28, 10.578, 14.892], [-0.124, 5.153, 14.921], [-0.271, 7.949, 14.921], [-0.236, 2.286, 15.129], [1.707, 3.669, 16.206], [-2.24, 3.672, 16.262], [1.805, 6.549, 16.3], [-2.302, 6.515, 16.332], [-0.264, 10.78, 17.554], [-0.249, 5.123, 17.579], [-0.262, 7.962, 17.598], [-0.249, 2.309, 17.832], [1.728, 6.571, 18.981], [-2.231, 6.588, 18.997], [-2.282, 3.705, 18.967], [1.77, 3.705, 18.97], [-0.255, 5.124, 20.289], [-0.257, 10.791, 20.292], [-0.254, 7.947, 20.312], [-0.26, 2.296, 20.43], [1.741, 3.706, 21.693], [-2.259, 3.71, 21.688], [1.746, 6.525, 21.707], [-2.265, 6.517, 21.715], [-0.261, 2.29, 23.082], [-0.26, 7.954, 23.036], [-0.26, 5.107, 23.002], [-0.261, 10.791, 23.052], [-2.284, 6.525, 24.403], [1.763, 6.52, 24.398], [1.761, 3.728, 24.39], [-2.282, 3.728, 24.391]]}}, {"contact_face": "(100)", "contact_strains_percent": [2.9, -3.0], "area_angstrom2": 90.8, "formula": "Rh60Sc25Se62Zn57", "electron_barrier_eV": 0.86, "hole_barrier_eV": 1.43, "interface_energy_J_per_m2": 0.1, "rough_electron_barriers_at_the_semiconductors_upper_and_lower_faces_from_the_field_in_its_middle_eV": [0.66, 1.07], "k_mesh": [4, 2, 1], "largest_force_eV_per_angstrom": 0.091, "relaxation_settled": true, "thickest_mixed_layer_angstrom": 1.9, "contact_atoms": 85, "contact_atoms_over_3.6_angstrom_from_the_semiconductors": 60, "structure_from_the_learned_potential": {"lattice_angstrom": [[8.015, 0.0, 0.0], [0.0, 11.334, 0.0], [-4.011, 4.805, 44.065]], "species": ["Rh", "Rh", "Rh", "Rh", "Rh", "Rh", "Rh", "Rh", "Rh", "Rh", "Rh", "Rh", "Sc", "Rh", "Rh", "Sc", "Sc", "Sc", "Sc", "Sc", "Rh", "Rh", "Rh", "Rh", "Se", "Se", "Se", "Se", "Se", "Se", "Zn", "Zn", "Se", "Se", "Zn", "Zn", "Se", "Se", "Zn", "Zn", "Se", "Se", "Zn", "Zn", "Se", "Se", "Zn", "Zn", "Zn", "Zn", "Zn", "Zn", "Se", "Se", "Se", "Se", "Se", "Se", "Se", "Se", "Zn", "Zn", "Zn", "Zn", "Se", "Se", "Se", "Se", "Zn", "Zn", "Zn", "Zn", "Se", "Se", "Se", "Se", "Zn", "Zn", "Zn", "Zn", "Se", "Se", "Se", "Se", "Zn", "Zn", "Zn", "Zn", "Se", "Se", "Se", "Se", "Zn", "Zn", "Zn", "Zn", "Se", "Se", "Se", "Se", "Zn", "Zn", "Zn", "Zn", "Se", "Se", "Se", "Se", "Zn", "Zn", "Zn", "Zn", "Se", "Se", "Se", "Se", "Zn", "Zn", "Zn", "Zn", "Zn", "Zn", "Zn", "Se", "Se", "Zn", "Se", "Se", "Se", "Se", "Zn", "Zn", "Sc", "Se", "Se", "Zn", "Zn", "Zn", "Zn", "Zn", "Se", "Se", "Se", "Se", "Rh", "Rh", "Rh", "Rh", "Rh", "Rh", "Sc", "Sc", "Sc", "Sc", "Sc", "Sc", "Rh", "Rh", "Rh", "Rh", "Rh", "Rh", "Rh", "Rh", "Rh", "Rh", "Rh", "Rh", "Sc", "Sc", "Sc", "Sc", "Sc", "Sc", "Rh", "Rh", "Rh", "Rh", "Rh", "Rh", "Rh", "Rh", "Rh", "Rh", "Rh", "Rh", "Rh", "Rh", "Rh", "Rh", "Rh", "Rh", "Sc", "Sc", "Sc", "Sc", "Sc", "Sc", "Rh", "Rh", "Rh", "Rh", "Rh", "Rh"], "cartesian_positions_angstrom": [[4.01, 7.315, -18.36], [4.01, 3.505, -18.3], [8.016, 7.294, -18.29], [4.01, 11.068, -18.265], [6.038, 5.353, -18.291], [1.979, 5.353, -18.29], [6.027, 9.231, -18.256], [1.99, 9.23, -18.256], [8.017, 3.464, -18.221], [8.017, 11.11, -18.204], [6.015, 1.609, -18.187], [2.002, 1.609, -18.188], [4.008, 5.51, -16.505], [1.977, 7.274, -16.443], [6.037, 7.274, -16.442], [4.007, 9.106, -16.406], [4.008, 1.653, -16.376], [8.015, 9.228, -16.34], [8.015, 5.343, -16.345], [8.016, 1.625, -16.241], [2.096, 3.528, -16.245], [5.918, 3.529, -16.244], [2.103, 11.061, -16.197], [5.91, 11.062, -16.196], [5.989, 5.551, -14.625], [2.026, 5.549, -14.624], [2.004, 8.973, -14.606], [6.012, 8.974, -14.607], [6.006, 1.662, -14.395], [2.012, 1.66, -14.393], [4.011, 3.855, -14.3], [4.01, 11.075, -14.208], [8.015, 4.165, -12.135], [8.016, 10.307, -12.013], [6.103, 8.906, -11.916], [1.916, 8.906, -11.916], [4.01, 10.171, -11.942], [4.009, 3.905, -11.907], [6.152, 2.75, -11.788], [1.864, 2.748, -11.79], [6.027, 7.116, -10.217], [1.987, 7.117, -10.216], [8.016, 5.607, -10.182], [4.008, 5.72, -10.161], [6.046, 1.37, -9.837], [1.969, 1.371, -9.838], [4.008, 11.416, -9.849], [8.016, 11.262, -9.84], [2.012, 8.416, -8.075], [6.004, 8.415, -8.076], [6.015, 2.919, -7.959], [2.003, 2.92, -7.959], [4.008, 4.338, -8.077], [8.015, 4.332, -8.052], [4.007, 9.847, -7.99], [8.014, 9.804, -7.931], [6.011, 7.084, -6.011], [6.011, 1.417, -6.011], [2.004, 7.084, -6.011], [2.004, 1.417, -6.011], [0.0, 0.0, -6.011], [0.0, 5.667, -6.011], [4.007, 0.0, -6.011], [4.007, 5.667, -6.011], [0.0, 9.918, -4.007], [0.0, 4.25, -4.007], [4.007, 9.918, -4.007], [4.007, 4.25, -4.007], [2.004, 2.834, -4.007], [2.004, 8.501, -4.007], [6.011, 2.834, -4.007], [6.011, 8.501, -4.007], [2.004, 1.417, -2.004], [2.004, 7.084, -2.004], [6.011, 1.417, -2.004], [6.011, 7.084, -2.004], [4.007, 5.667, -2.004], [4.007, 0.0, -2.004], [0.0, 5.667, -2.004], [0.0, 0.0, -2.004], [4.007, 4.25, 0.0], [4.007, 9.918, 0.0], [0.0, 4.25, 0.0], [0.0, 9.918, 0.0], [6.011, 8.501, 0.0], [6.011, 2.834, 0.0], [2.004, 8.501, 0.0], [2.004, 2.834, 0.0], [6.011, 7.084, 2.004], [6.011, 1.417, 2.004], [2.004, 7.084, 2.004], [2.004, 1.417, 2.004], [0.0, 0.0, 2.004], [0.0, 5.667, 2.004], [4.007, 0.0, 2.004], [4.007, 5.667, 2.004], [0.0, 9.918, 4.007], [0.0, 4.25, 4.007], [4.007, 9.918, 4.007], [4.007, 4.25, 4.007], [2.004, 2.834, 4.007], [2.004, 8.501, 4.007], [6.011, 2.834, 4.007], [6.011, 8.501, 4.007], [2.004, 1.417, 6.011], [2.004, 7.084, 6.011], [6.011, 1.417, 6.011], [6.011, 7.084, 6.011], [4.007, 5.667, 6.011], [4.007, 0.0, 6.011], [0.0, 5.667, 6.011], [0.0, 0.0, 6.011], [4.007, 4.146, 7.889], [8.014, 9.891, 8.038], [4.007, 9.938, 8.048], [8.014, 4.293, 8.052], [6.053, 2.803, 8.01], [5.977, 8.501, 8.024], [1.964, 2.802, 8.011], [2.038, 8.501, 8.024], [4.007, 5.695, 9.666], [8.015, 5.904, 9.953], [8.017, 11.333, 9.991], [5.966, 1.347, 10.029], [2.051, 1.346, 10.029], [4.01, 11.176, 10.162], [5.926, 7.208, 10.13], [2.086, 7.21, 10.132], [0.004, 4.28, 11.739], [4.01, 4.46, 11.801], [5.958, 3.022, 11.749], [2.066, 3.019, 11.751], [4.007, 7.16, 12.214], [8.01, 10.26, 12.267], [4.005, 9.897, 12.334], [5.917, 10.231, 13.939], [2.09, 10.227, 13.939], [8.013, 8.483, 14.081], [8.017, 4.64, 14.09], [8.016, 0.613, 14.107], [5.966, 6.586, 14.109], [2.049, 6.584, 14.112], [5.997, 2.49, 14.201], [2.017, 2.489, 14.202], [1.951, 8.428, 15.881], [6.053, 8.429, 15.88], [1.913, 4.555, 15.871], [6.094, 4.555, 15.871], [1.949, 0.624, 15.913], [6.056, 0.625, 15.914], [4.006, 6.464, 16.029], [4.005, 2.609, 16.029], [4.004, 10.195, 16.091], [8.012, 2.596, 16.158], [8.011, 6.521, 16.191], [8.01, 10.197, 16.286], [4.004, 4.538, 17.868], [2.017, 2.657, 17.91], [5.991, 2.658, 17.91], [5.989, 6.416, 17.913], [2.019, 6.416, 17.913], [4.004, 0.764, 17.943], [4.004, 8.31, 17.945], [8.012, 4.542, 17.948], [5.973, 10.196, 18.001], [2.034, 10.195, 18.001], [8.012, 0.768, 18.051], [8.011, 8.315, 18.065], [4.003, 2.671, 19.894], [4.003, 10.211, 19.937], [4.003, 6.408, 19.893], [8.01, 2.673, 19.92], [8.01, 10.214, 19.964], [8.01, 6.407, 19.917], [6.001, 4.539, 19.875], [5.994, 0.789, 19.917], [5.993, 8.293, 19.92], [2.005, 4.539, 19.875], [2.014, 0.789, 19.917], [2.014, 8.293, 19.92], [4.006, 4.545, 21.869], [4.006, 0.778, 21.881], [4.006, 8.296, 21.872], [8.014, 4.546, 21.871], [8.014, 0.778, 21.881], [8.014, 8.297, 21.874], [5.997, 2.665, 21.873], [5.996, 10.201, 21.887], [5.999, 6.407, 21.863], [2.012, 2.665, 21.873], [2.013, 10.201, 21.887], [2.011, 6.407, 21.863], [4.003, 2.683, 23.849], [4.003, 10.184, 23.835], [4.003, 6.422, 23.855], [8.01, 2.682, 23.822], [8.01, 10.193, 23.815], [8.01, 6.419, 23.846], [6.004, 4.568, 23.845], [5.996, 0.775, 23.84], [6.005, 8.273, 23.838], [2.002, 4.568, 23.846], [2.011, 0.775, 23.84], [2.002, 8.273, 23.838]]}, "structure_relaxed_in_r2scan": {"lattice_angstrom": [[8.015, 0.0, 0.0], [0.0, 11.334, 0.0], [-4.01, 4.804, 44.025]], "species": ["Rh", "Rh", "Rh", "Rh", "Rh", "Rh", "Rh", "Rh", "Rh", "Rh", "Rh", "Rh", "Sc", "Rh", "Rh", "Sc", "Sc", "Sc", "Sc", "Sc", "Rh", "Rh", "Rh", "Rh", "Se", "Se", "Se", "Se", "Se", "Se", "Zn", "Zn", "Se", "Se", "Zn", "Zn", "Se", "Se", "Zn", "Zn", "Se", "Se", "Zn", "Zn", "Se", "Se", "Zn", "Zn", "Zn", "Zn", "Zn", "Zn", "Se", "Se", "Se", "Se", "Se", "Se", "Se", "Se", "Zn", "Zn", "Zn", "Zn", "Se", "Se", "Se", "Se", "Zn", "Zn", "Zn", "Zn", "Se", "Se", "Se", "Se", "Zn", "Zn", "Zn", "Zn", "Se", "Se", "Se", "Se", "Zn", "Zn", "Zn", "Zn", "Se", "Se", "Se", "Se", "Zn", "Zn", "Zn", "Zn", "Se", "Se", "Se", "Se", "Zn", "Zn", "Zn", "Zn", "Se", "Se", "Se", "Se", "Zn", "Zn", "Zn", "Zn", "Se", "Se", "Se", "Se", "Zn", "Zn", "Zn", "Zn", "Zn", "Zn", "Zn", "Se", "Se", "Zn", "Se", "Se", "Se", "Se", "Zn", "Zn", "Sc", "Se", "Se", "Zn", "Zn", "Zn", "Zn", "Zn", "Se", "Se", "Se", "Se", "Rh", "Rh", "Rh", "Rh", "Rh", "Rh", "Sc", "Sc", "Sc", "Sc", "Sc", "Sc", "Rh", "Rh", "Rh", "Rh", "Rh", "Rh", "Rh", "Rh", "Rh", "Rh", "Rh", "Rh", "Sc", "Sc", "Sc", "Sc", "Sc", "Sc", "Rh", "Rh", "Rh", "Rh", "Rh", "Rh", "Rh", "Rh", "Rh", "Rh", "Rh", "Rh", "Rh", "Rh", "Rh", "Rh", "Rh", "Rh", "Sc", "Sc", "Sc", "Sc", "Sc", "Sc", "Rh", "Rh", "Rh", "Rh", "Rh", "Rh"], "cartesian_positions_angstrom": [[4.008, 7.309, -18.352], [4.008, 3.511, -18.291], [8.015, 7.296, -18.279], [4.008, 11.058, -18.261], [6.036, 5.357, -18.281], [1.981, 5.357, -18.281], [6.024, 9.233, -18.244], [1.992, 9.233, -18.244], [8.015, 3.462, -18.17], [8.015, 11.109, -18.15], [6.008, 1.605, -18.175], [2.009, 1.605, -18.175], [4.008, 5.498, -16.52], [1.984, 7.273, -16.405], [6.032, 7.273, -16.406], [4.008, 9.098, -16.427], [4.008, 1.65, -16.399], [8.015, 9.211, -16.359], [8.015, 5.362, -16.37], [8.015, 1.621, -16.248], [2.085, 3.537, -16.226], [5.931, 3.537, -16.226], [2.1, 11.047, -16.162], [5.916, 11.047, -16.161], [5.992, 5.562, -14.621], [2.024, 5.562, -14.621], [1.999, 8.956, -14.6], [6.017, 8.956, -14.6], [6.013, 1.674, -14.386], [2.003, 1.674, -14.386], [4.008, 3.808, -14.319], [4.008, 11.071, -14.229], [8.015, 4.159, -12.123], [8.015, 10.305, -12.011], [6.095, 8.9, -11.937], [1.921, 8.901, -11.938], [4.008, 10.181, -11.94], [4.008, 3.914, -11.906], [6.145, 2.735, -11.813], [1.872, 2.735, -11.814], [6.03, 7.118, -10.212], [1.986, 7.119, -10.212], [8.015, 5.601, -10.19], [4.008, 5.726, -10.183], [6.051, 1.372, -9.833], [1.965, 1.372, -9.834], [4.008, 11.423, -9.855], [8.015, 11.255, -9.844], [2.014, 8.418, -8.087], [6.001, 8.417, -8.087], [6.011, 2.925, -7.969], [2.005, 2.925, -7.969], [4.008, 4.344, -8.073], [8.015, 4.332, -8.041], [4.008, 9.852, -7.986], [8.015, 9.805, -7.924], [6.011, 7.084, -6.011], [6.011, 1.417, -6.011], [2.004, 7.084, -6.011], [2.004, 1.417, -6.011], [0.0, 0.0, -6.011], [0.0, 5.667, -6.011], [4.007, 0.0, -6.011], [4.007, 5.667, -6.011], [0.0, 9.918, -4.007], [0.0, 4.25, -4.007], [4.007, 9.918, -4.007], [4.007, 4.25, -4.007], [2.004, 2.834, -4.007], [2.004, 8.501, -4.007], [6.011, 2.834, -4.007], [6.011, 8.501, -4.007], [2.004, 1.417, -2.004], [2.004, 7.084, -2.004], [6.011, 1.417, -2.004], [6.011, 7.084, -2.004], [4.007, 5.667, -2.004], [4.007, 0.0, -2.004], [0.0, 5.667, -2.004], [0.0, 0.0, -2.004], [4.007, 4.25, 0.0], [4.007, 9.918, 0.0], [0.0, 4.25, 0.0], [0.0, 9.918, 0.0], [6.011, 8.501, 0.0], [6.011, 2.834, 0.0], [2.004, 8.501, 0.0], [2.004, 2.834, 0.0], [6.011, 7.084, 2.004], [6.011, 1.417, 2.004], [2.004, 7.084, 2.004], [2.004, 1.417, 2.004], [0.0, 0.0, 2.004], [0.0, 5.667, 2.004], [4.007, 0.0, 2.004], [4.007, 5.667, 2.004], [0.0, 9.918, 4.007], [0.0, 4.25, 4.007], [4.007, 9.918, 4.007], [4.007, 4.25, 4.007], [2.004, 2.834, 4.007], [2.004, 8.501, 4.007], [6.011, 2.834, 4.007], [6.011, 8.501, 4.007], [2.004, 1.417, 6.011], [2.004, 7.084, 6.011], [6.011, 1.417, 6.011], [6.011, 7.084, 6.011], [4.007, 5.667, 6.011], [4.007, 0.0, 6.011], [0.0, 5.667, 6.011], [0.0, 0.0, 6.011], [4.008, 4.149, 7.888], [8.015, 9.903, 8.036], [4.008, 9.943, 8.034], [8.015, 4.296, 8.045], [6.059, 2.807, 8.024], [5.979, 8.503, 8.041], [1.957, 2.806, 8.024], [2.037, 8.503, 8.041], [4.008, 5.688, 9.677], [8.015, 5.928, 9.965], [8.016, 11.329, 10.023], [5.97, 1.353, 10.022], [2.047, 1.352, 10.022], [4.009, 11.183, 10.165], [5.924, 7.206, 10.112], [2.092, 7.206, 10.112], [0.002, 4.289, 11.742], [4.008, 4.465, 11.808], [5.956, 3.021, 11.763], [2.063, 3.02, 11.763], [4.008, 7.188, 12.293], [8.014, 10.269, 12.282], [4.006, 9.925, 12.315], [5.908, 10.225, 13.969], [2.104, 10.225, 13.969], [8.014, 8.458, 14.116], [8.015, 4.614, 14.113], [8.014, 0.636, 14.13], [5.962, 6.61, 14.099], [2.051, 6.61, 14.099], [5.998, 2.484, 14.214], [2.014, 2.483, 14.214], [1.969, 8.419, 15.894], [6.043, 8.419, 15.894], [1.928, 4.547, 15.878], [6.085, 4.547, 15.877], [1.966, 0.632, 15.93], [6.046, 0.632, 15.93], [4.006, 6.476, 16.042], [4.006, 2.59, 16.052], [4.006, 10.199, 16.136], [8.013, 2.594, 16.195], [8.013, 6.503, 16.213], [8.013, 10.2, 16.3], [4.006, 4.535, 17.836], [2.015, 2.665, 17.922], [5.998, 2.665, 17.922], [5.995, 6.407, 17.913], [2.017, 6.407, 17.913], [4.006, 0.763, 17.932], [4.006, 8.306, 17.923], [8.013, 4.539, 17.972], [5.986, 10.198, 18.005], [2.026, 10.197, 18.005], [8.014, 0.754, 18.049], [8.013, 8.319, 18.047], [4.006, 2.671, 19.867], [4.005, 10.202, 19.902], [4.006, 6.408, 19.859], [8.013, 2.663, 19.908], [8.013, 10.207, 19.947], [8.013, 6.41, 19.898], [6.013, 4.542, 19.894], [6.004, 0.79, 19.937], [6.007, 8.282, 19.931], [1.999, 4.542, 19.894], [2.009, 0.79, 19.937], [2.005, 8.282, 19.931], [4.006, 4.554, 21.859], [4.006, 0.771, 21.868], [4.006, 8.288, 21.866], [8.014, 4.548, 21.857], [8.013, 0.769, 21.878], [8.013, 8.294, 21.868], [5.995, 2.668, 21.862], [5.995, 10.194, 21.878], [5.997, 6.415, 21.863], [2.016, 2.668, 21.862], [2.017, 10.194, 21.878], [2.014, 6.415, 21.863], [4.006, 2.683, 23.845], [4.006, 10.176, 23.833], [4.006, 6.422, 23.871], [8.013, 2.677, 23.805], [8.013, 10.19, 23.802], [8.013, 6.416, 23.841], [6.015, 4.567, 23.81], [5.999, 0.773, 23.801], [6.014, 8.271, 23.815], [1.998, 4.567, 23.81], [2.013, 0.773, 23.801], [1.999, 8.271, 23.815]]}}], "notes_on_the_results": {"notes": ["in cells 1 and 2 the two interfaces together are rich in the semiconductor's anions, as the search could choose among a face's endings and add atoms; a real contact with fewer to draw on could have another barrier", "in all of its cells the two crystals have mixed, so the interface isn't abrupt: the barrier there is that of the mixed layer found, and not of the contact's own crystal and face, and the interface energy includes the heat of that reaction, as far as this thin cell and short search let it go", "the search could add or remove atoms at the chemical potentials given, as if from a reservoir, and the interface energy includes what that gained; had the two crystals been their only source, with pure elements left over, the same cells would give 1.05 J/m², or less if those elements reacted in turn", "the calculated gap is 0.2 to 0.4 eV narrower than the measured one"]}, "run_times": ["structure search with the learned potential PET-MAD, 4 runs (99 to 205 atoms): 489 to 1,507 s each on 16 vCPUs (AMD EPYC).", "r²SCAN relaxation in our DFT code (99 atoms): 112 s on 16 vCPUs (AMD EPYC).", "r²SCAN single point in our DFT code (99 atoms): 741 s on 16 vCPUs (Intel Xeon).", "r²SCAN relaxation in our DFT code (204 atoms): 312 s on 60 vCPUs (AMD EPYC).", "r²SCAN single point in our DFT code (204 atoms): 205 s on 60 vCPUs (AMD EPYC)."]}